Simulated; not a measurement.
{"formula": "Ba3Ga2Al4", "space_group": "C2/m", "property": "plasma frequency and Fermi velocity", "method": {"name": "r²SCAN", "program": "The DFT code and BoltzTraP2 26.3.1", "known_error": "In our tests on 28 metals, its plasma frequencies missed the measured ones by 13% in the median and were mostly too high, most of all in the magnets Fe and FeSn, at 1.7 and 2.6 times the measured."}, "notes": ["BoltzTraP2 interpolated the bands from 614 irreducible k-points. The sums over the Fermi surface are at 300 K, without spin–orbit coupling. The plasma frequency is Drude's, unscreened. All electrons are taken to have one mean free path λ, which isn't calculated. Correlations that make electrons heavier are left out."], "structure": {"cell": {"a": 13.023, "b": 4.417, "c": 9.73, "beta": 111.11}, "sites": [["Ba", "2a", 0, 0, 0], ["Ba", "4i", 0.4033, 0, 0.3239], ["Ga", "4i", 0.3159, 0, 0.7045], ["Al", "4i", 0.164, 0, 0.4335], ["Al", "4i", 0.2689, 0, 0.9438]], "relaxed_in": "r²SCAN", "starting_structure": "a calculated one from the Alexandria database"}, "values": {"plasma_frequency_eV": 2.71, "rms_fermi_velocity_1e5_m_per_s": 3.96, "resistivity_times_mean_free_path_1e-16_ohm_m2": 30.1, "lowest_plasma_frequency_eV": 1.87, "highest_plasma_frequency_eV": 3.45, "resistivity_times_mean_free_path_along_best_axis_1e-16_ohm_m2": 19.2, "resistivity_times_mean_free_path_along_worst_axis_1e-16_ohm_m2": 54.9}, "ground_state": {"method": "r²SCAN", "program": "dft", "energy_above_hull_meV_per_atom": 44, "magnetic_order": "none"}, "notes_on_the_results": {"notes": ["The plasma frequency is 3.45 eV along b, 2.58 at 12° from [10−1] and 1.87 at 6° from [101], with a root mean square of 2.71. On their own k-mesh, these sums have 0.52 states per eV and atom at the Fermi level.", "The resistivity times λ is 19.2 × 10⁻¹⁶ Ω m² along b, 33.7 at 17° from [10−1] and 54.9 along [101], with a harmonic mean of 30.1."]}, "run_times": {"this_property": ["r²SCAN single point with band energies, 5 runs (9 atoms, 180 k-points): from 15 s (bands at 82 k-points) to 28 s (bands at 320 k-points) on 16 vCPUs (Intel Xeon), summing to 1.8 min.", "BoltzTraP2, band interpolation and Boltzmann transport, 3 runs (9 atoms, 6 bands): from 4 s (234 irreducible k-points) to 6 s (614 irreducible k-points) on 4 vCPUs (Intel Xeon), summing to 15 s.", "Together these used 29 vCPU-minutes."]}}